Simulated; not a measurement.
{"formula": "NiPdPtAu", "space_group": "P4mm", "property": "Bader charges", "method": {"name": "r²SCAN, with Bader's analysis of the density", "program": "our DFT code", "known_error": "In our tests on over 100 crystals, our DFT code's and VASP's mean charges of an element differed by 0.01 e in the median, and by about 0.3 e at most, in perchlorates, where our DFT code's match a calculation with all the electrons."}, "notes": ["A Bader charge is not an oxidation state: in a salt it's usually smaller, and in an alloy it also counts how the atoms share the space.", "Our own script averages the atoms' charges, and gives any maximum of the density on a bond between two like atoms of a non-metal or metalloid to those atoms.", "Electrons between the atoms, as in an electride, count as an atom's unless the density has a maximum there.", "The values leave out spin–orbit coupling.", "The remaining notes are on the crystal's structure and ground state.", "r²SCAN can give a metal moments that are too large, or that the real one lacks, and can choose the wrong order."], "values": {"mean_charges_e": {"Ni": 0.44, "Pd": -0.12, "Pt": -0.27, "Au": -0.05}, "mean_basin_volumes_Å3": {"Ni": 10.0, "Pd": 15.2, "Pt": 16.6, "Au": 16.9}}, "structure": {"cell": {"a": 2.801, "c": 7.478}, "sites": [["Ni", "1a", 0, 0, 0], ["Pd", "1b", 0.5, 0.5, 0.2213], ["Pt", "1b", 0.5, 0.5, 0.7824], ["Au", "1a", 0, 0, 0.4982]], "relaxed_in": "r²SCAN", "starting_structure": "a calculated one from the Alexandria database"}, "ground_state": {"method": "r²SCAN", "program": "our DFT code", "energy_above_hull_meV_per_atom": 70, "magnetic_order": "ferromagnetic"}, "run_times": {"this_property": ["Our DFT code, r²SCAN single point with Bader charges (4 atoms, 3,468 k-points, spin-polarised): 94 s on 4 vCPUs (AMD EPYC)."]}}